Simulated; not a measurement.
{"formula": "CeMgPa2O8", "space_group": "I-4m2", "property": "relaxed structure and formation energy", "method": {"name": "r²SCAN", "program": "dft", "known_error": "On compounds of Pa to Cm in our tests, with or without rVV10, it missed over 50 measured formation enthalpies by 0.07 to 0.08 eV per atom and 147 volumes by 2.2% on average. Its competing phases and elements may have used any of our builds. Put on one zero, their energies agreed within 0.13 meV per atom in nine of ten, but about one magnetic run in fifty ended in another state."}, "notes": ["A learned potential took the relaxation's first steps, and DFT finished it. No distortion of lower symmetry was looked for, except any that an order of spins or orbitals brings, so the crystal may be unstable against one.", "The values with spin–orbit coupling rest on a further run, with no atom moved. All the others leave it out. With Pa to Cm we haven't tested the coupling's effect on the formation energy against measurement, and it can differ much between functionals and between programs.", "The hull is built from a list of measured and predicted phases of these elements, in the same method. Most of those were relaxed by a learned potential and then loosely by DFT, which in a few left the potential's cell as it was.", "In our tests the cohesive energies of Th to Cm missed by up to 1 eV per atom.", "A label such as Pa1 counts that element's sites, in the structure's order.", "Our list of phases has no other structure of this formula, so none was compared.", "Few compounds of Pa have been made, so a missing competing phase is likelier than usual.", "Protactinium has no stable isotope, so this crystal is radioactive.", "Where empty 5f levels set the gap, that in r²SCAN can be far narrower than a hybrid functional's, and we haven't tested it against measurement."], "values": {"formation_energy_eV_per_atom": -3.678, "energy_above_hull_meV_per_atom": 2, "cohesive_energy_eV_per_atom": 7.11, "band_gap_eV": 2.31, "gap_is_direct": true, "least_direct_gap_eV": 2.31, "density_g_per_cm3": 8.3, "volume_Å3_per_atom": 12.58, "magnetic_order": "none", "formation_energy_with_spin_orbit_eV_per_atom": -3.695, "band_gap_with_spin_orbit_eV": 2.23, "least_direct_gap_with_spin_orbit_eV": 2.23, "dimensions_of_bonding": 3, "is_polar": false, "nearest_neighbours_Å": {"Pa–O": 2.28, "Mg–O": 2.32, "Ce–O": 2.33}, "neighbours": {"Ce": "8 O at 2.33 Å [CeO₈ cube]", "Mg": "8 O at 2.32 Å [MgO₈ cube]", "Pa1": "8 O at 2.28 Å [PaO₈ cube]", "Pa2": "8 O at 2.28 Å [PaO₈ cube]", "O": "2 Pa at 2.28 Å, 1 Mg at 2.32 Å and 1 Ce at 2.33 Å"}, "shortest_distances_of_other_pairs_Å": {"Ce–Mg": 3.76, "Ce–Pa": 3.76, "Mg–Pa": 3.76, "Pa–Pa": 3.76}, "lowest_mixture_of_other_formulas": [{"formula": "MgPa2O6", "space_group": "C2/c", "share_of_atoms": 0.75, "formation_energy_eV_per_atom": -3.667, "structure_is_from": "our own calculations"}, {"formula": "CeO2", "space_group": "Fm-3m", "share_of_atoms": 0.25, "formation_energy_eV_per_atom": -3.718, "structure_is_from": "the Materials Project"}], "energy_above_that_mixture_meV_per_atom": 2}, "structure": {"cell": {"a": 5.328, "c": 10.637}, "sites": [["Ce", "2a", 0, 0, 0], ["Mg", "2c", 0, 0.5, 0.25], ["Pa", "2b", 0, 0, 0.5], ["Pa", "2d", 0, 0.5, 0.75], ["O", "16j", 0.2427, 0.2489, 0.6255]], "relaxed_in": "r²SCAN", "before_relaxation": {"source": "a calculated one from the Alexandria database", "space_group": "I-4m2", "cell": {"a": 5.357, "c": 10.691}, "sites": [["Ce", "2a", 0, 0, 0], ["Mg", "2c", 0, 0.5, 0.25], ["Pa", "2b", 0, 0, 0.5], ["Pa", "2d", 0, 0.5, 0.75], ["O", "16j", 0.2423, 0.2492, 0.6254]]}}, "notes_on_the_results": {"notes": ["Through its 8 O, Ce shares edges with 4 Mg and 8 Pa. Through its 8 O, Mg shares edges with 4 Ce and 8 Pa. Through its 8 O, each Pa shares edges with 4 Ce, 4 Mg and 4 Pa.", "The formation energy is relative to fcc Ce, hcp Mg, tetragonal Pa and O₂ molecules.", "The relaxed crystal is itself among the listed phases, one from Alexandria.", "No moments survive from a start with parallel spins.", "The band gap is direct, at Γ."]}, "run_times": {"relaxation_and_ground_state": ["The learned potential PET-MAD, first guess at the structure, which DFT may not use (12 atoms): 11 s on 4 vCPUs (AMD EPYC).", "r²SCAN single point, 3 runs (12 atoms): from 13 s (36 k-points) to 29 s (245 k-points) on 4 vCPUs (Intel Xeon), summing to 60 s.", "r²SCAN relaxation (12 atoms, 75 k-points, 5 steps): 21 s on 4 vCPUs (Intel Xeon).", "r²SCAN single point with band energies, 2 runs (12 atoms, 75 k-points): 14 s (bands at 12 k-points) and 23 s (bands at 61 k-points) on 4 vCPUs (Intel Xeon).", "r²SCAN+SOC single point with band energies (12 atoms, 36 k-points, bands at 8 k-points): 25 s on 4 vCPUs (Intel Xeon).", "Together these used 10 vCPU-minutes."]}}